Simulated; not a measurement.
{"formula": "C11H13BrN2O", "space_group": "P2_1", "property": "electric field gradients and quadrupole couplings", "method": {"name": "r²SCAN+rVV10", "program": "dft", "known_error": "In our tests on 74 crystals, 83 quadrupole couplings of various elements lay typically 10% from the measured ones, and within 25% four times in five, though small ones can be far off."}, "notes": ["The gradients are for atoms at rest. Vzz is the tensor's principal value of largest size. A coupling is the size of eQVzz/h, for the isotope's tabulated quadrupole moment Q (Stone, IAEA, INDC(NDS)-0833, 2021). A site's number counts its element's sites in the structure's order.", "Our tests had no ²H, and no ¹⁴N in a molecule. Where water or a CH₃, NH₃ or NH₄ group turns, a measured coupling is an average, and can be far smaller.", "The remaining notes are on the crystal's structure and ground state.", "In a crystal of molecules, the gap in r²SCAN+rVV10 was typically 35 to 45% narrower than by G₀W₀ in our tests."], "caution": "Some of these results are doubtful; see the notes after them.", "values": {"sites": {"C1": {"Vzz_1e21_V_per_m2": 2.28, "asymmetry": 0.5}, "C2": {"Vzz_1e21_V_per_m2": 2.83, "asymmetry": 0.3}, "C3": {"Vzz_1e21_V_per_m2": 1.95, "asymmetry": 0.43}, "C4": {"Vzz_1e21_V_per_m2": 2.7, "asymmetry": 0.14}, "C5": {"Vzz_1e21_V_per_m2": -1.11, "asymmetry": 0.93}, "C6": {"Vzz_1e21_V_per_m2": 2.85, "asymmetry": 0.06}, "C7": {"Vzz_1e21_V_per_m2": 1.95, "asymmetry": 0.49}, "C8": {"Vzz_1e21_V_per_m2": 2.63, "asymmetry": 0.23}, "C9": {"Vzz_1e21_V_per_m2": 2.62, "asymmetry": 0.2}, "C10": {"Vzz_1e21_V_per_m2": 3.97, "asymmetry": 0.41}, "C11": {"Vzz_1e21_V_per_m2": -3.46, "asymmetry": 0.7}, "H1": {"Vzz_1e21_V_per_m2": 2.62, "asymmetry": 0.03, "isotope": "2H", "quadrupole_coupling_size_MHz": 0.181, "highest_NQR_line_MHz": 0.137}, "H2": {"Vzz_1e21_V_per_m2": 2.84, "asymmetry": 0.07, "isotope": "2H", "quadrupole_coupling_size_MHz": 0.196, "highest_NQR_line_MHz": 0.151}, "H3": {"Vzz_1e21_V_per_m2": 2.69, "asymmetry": 0.04, "isotope": "2H", "quadrupole_coupling_size_MHz": 0.186, "highest_NQR_line_MHz": 0.141}, "H4": {"Vzz_1e21_V_per_m2": 2.78, "asymmetry": 0.02, "isotope": "2H", "quadrupole_coupling_size_MHz": 0.192, "highest_NQR_line_MHz": 0.145}, "H5": {"Vzz_1e21_V_per_m2": 2.55, "asymmetry": 0.07, "isotope": "2H", "quadrupole_coupling_size_MHz": 0.176, "highest_NQR_line_MHz": 0.135}, "H6": {"Vzz_1e21_V_per_m2": 2.79, "asymmetry": 0.02, "isotope": "2H", "quadrupole_coupling_size_MHz": 0.193, "highest_NQR_line_MHz": 0.145}, "H7": {"Vzz_1e21_V_per_m2": 2.9, "asymmetry": 0.05, "isotope": "2H", "quadrupole_coupling_size_MHz": 0.2, "highest_NQR_line_MHz": 0.153}, "H8": {"Vzz_1e21_V_per_m2": 2.65, "asymmetry": 0.06, "isotope": "2H", "quadrupole_coupling_size_MHz": 0.183, "highest_NQR_line_MHz": 0.14}, "H9": {"Vzz_1e21_V_per_m2": 3.56, "asymmetry": 0.14, "isotope": "2H", "quadrupole_coupling_size_MHz": 0.246, "highest_NQR_line_MHz": 0.193}, "H10": {"Vzz_1e21_V_per_m2": 2.84, "asymmetry": 0.07, "isotope": "2H", "quadrupole_coupling_size_MHz": 0.196, "highest_NQR_line_MHz": 0.15}, "H11": {"Vzz_1e21_V_per_m2": 2.59, "asymmetry": 0.05, "isotope": "2H", "quadrupole_coupling_size_MHz": 0.179, "highest_NQR_line_MHz": 0.137}, "H12": {"Vzz_1e21_V_per_m2": 2.86, "asymmetry": 0.17, "isotope": "2H", "quadrupole_coupling_size_MHz": 0.198, "highest_NQR_line_MHz": 0.157}, "H13": {"Vzz_1e21_V_per_m2": 2.85, "asymmetry": 0.07, "isotope": "2H", "quadrupole_coupling_size_MHz": 0.197, "highest_NQR_line_MHz": 0.151}, "O": {"Vzz_1e21_V_per_m2": -13.4, "asymmetry": 0.48, "isotope": "17O", "quadrupole_coupling_size_MHz": 8.31, "highest_NQR_line_MHz": 2.39}, "N1": {"Vzz_1e21_V_per_m2": -10.4, "asymmetry": 0.07, "isotope": "14N", "quadrupole_coupling_size_MHz": 5.13, "highest_NQR_line_MHz": 3.93}, "N2": {"Vzz_1e21_V_per_m2": -5.86, "asymmetry": 0.25, "isotope": "14N", "quadrupole_coupling_size_MHz": 2.9, "highest_NQR_line_MHz": 2.36}, "Br": {"Vzz_1e21_V_per_m2": 73.4, "asymmetry": 0.11, "Vzz_axis": "towards a neighbouring C", "isotope": "79Br", "quadrupole_coupling_size_MHz": 548, "highest_NQR_line_MHz": 274}}}, "structure": {"cell": {"a": 7.212, "b": 8.114, "c": 9.161, "beta": 91.28}, "sites": [["C", "2a", 0.0128, 0, 0.1292], ["C", "2a", 0.0775, 0.8346, 0.4357], ["C", "2a", 0.1039, 0.3828, 0.6365], ["C", "2a", 0.1114, 0.8766, 0.5817], ["C", "2a", 0.1416, 0.514, 0.989], ["C", "2a", 0.214, 0.7494, 0.3613], ["C", "2a", 0.2676, 0.4321, 0.8748], ["C", "2a", 0.2771, 0.8348, 0.6525], ["C", "2a", 0.382, 0.7079, 0.4295], ["C", "2a", 0.3987, 0.2998, 0.9291], ["C", "2a", 0.4113, 0.7522, 0.5742], ["H", "2a", 0.0246, 0.1148, 0.1927], ["H", "2a", 0.0061, 0.9438, 0.6405], ["H", "2a", 0.1505, 0.9584, 0.0991], ["H", "2a", 0.1197, 0.4343, 0.0831], ["H", "2a", 0.142, 0.507, 0.5986], ["H", "2a", 0.1831, 0.637, 0.0235], ["H", "2a", 0.1903, 0.7162, 0.248], ["H", "2a", 0.2136, 0.2995, 0.6002], ["H", "2a", 0.2055, 0.1376, 0.8693], ["H", "2a", 0.3032, 0.8637, 0.7665], ["H", "2a", 0.3471, 0.5252, 0.8158], ["H", "2a", 0.4007, 0.0452, 0.9561], ["H", "2a", 0.4868, 0.6411, 0.3706], ["O", "2a", 0.4498, 0.836, 0.0127], ["N", "2a", 0.0998, 0.3753, 0.7945], ["N", "2a", 0.3359, 0.1467, 0.9119], ["Br", "2a", 0.3615, 0.1949, 0.3294]], "relaxed_in": "r²SCAN+rVV10", "starting_structure": "a measured one from the Crystallography Open Database"}, "ground_state": {"method": "r²SCAN+rVV10", "program": "dft", "energy_above_hull_meV_per_atom": 234, "magnetic_order": "none"}, "notes_on_the_results": {"notes": ["Among the atoms of Br, Vzz lies along 2 different directions.", "By Löwdin's projections, Br's p orbital along the axis of Vzz holds 1.21 electrons, and the two across it 1.94 each on average. These counts move charge from anions to cations, so they compare only between sites with like neighbours, and to about 0.03 electron. In our tests such counts followed large changes of a gradient, but not always those of about 10%.", "Where the asymmetry is near 1, Vzz's sign and axis say little."]}, "run_times": {"this_property": ["r²SCAN+rVV10 single point with electric field gradients (56 atoms, 72 k-points): 25 s on 16 vCPUs (AMD EPYC).", "r²SCAN+rVV10 single point (56 atoms, 72 k-points): 33 s on 16 vCPUs (AMD EPYC).", "Together these used 15 vCPU-minutes."]}}